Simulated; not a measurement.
{"formula": "Fe6CoPt5", "space_group": "Immm", "property": "magnetic ground state among collinear orders", "method": {"name": "r²SCAN", "program": "dft", "known_error": "On metals of V to Ni other than oxides and halides in our tests, it told rightly whether a magnet has a net moment or is an antiferromagnet in 82 of 96, made strong magnets' net moments 14% too large on average, and gave moments to 13 of 22 that have no magnetic order. Its competing phases and elements may have used any of our builds. Put on one zero, their energies agreed within 0.13 meV per atom in nine of ten, but about one magnetic run in fifty ended in another state."}, "notes": ["The moments are spins alone, and a site's is that within a sphere whose radius is about 0.4 of its atom's shortest bond.", "A label such as Fe1 counts that element's sites, in the structure's order.", "The values with spin–orbit coupling rest on a further run, with no atom moved and the spins started along c. All the others leave it out.", "Moments that are too large can reverse the polarisation's sign, as they do in iron.", "r²SCAN puts the magnetic metals Cr, Fe and Co too low in energy beside many of their compounds, so one that has been made can seem unstable, most of all where that element is among its competing phases.", "In our tests r²SCAN made most magnetic metals' net moments too large, a few by over half. A weak moment can be several times too large, and even a large one may not be real."], "caution": "Some of these results are doubtful; see the notes after them.", "structure": {"cell": {"a": 3.897, "b": 7.197, "c": 11.609}, "sites": [["Fe", "4g", 0, 0.2389, 0], ["Fe", "8l", 0, 0.2579, 0.3398], ["Co", "2b", 0, 0.5, 0.5], ["Pt", "2c", 0.5, 0.5, 0], ["Pt", "4i", 0, 0, 0.1685], ["Pt", "4j", 0.5, 0, 0.3348]], "relaxed_in": "r²SCAN", "starting_structure": "a calculated one from the Alexandria database"}, "values": {"magnetic_order": "ferromagnetic", "kind_of_order_is_decided_in_this_method": true, "net_moment_μB_per_formula_unit": 22.61, "magnetisation_T": 1.62, "site_moments_μB": {"Fe1": 3.22, "Fe2": 3.27, "Co": 1.93, "Pt1": 0.4, "Pt2": 0.42, "Pt3": 0.4}, "spin_polarisation_at_fermi_level_percent": -68, "with_spin_orbit": {"sizes_of_spin_moments_μB": {"Fe": 3.25, "Co": 1.93, "Pt": 0.41}, "net_spin_moment_μB_per_formula_unit": 22.62}, "without_it_on_the_same_k_points": {"sizes_of_spin_moments_μB": {"Fe": 3.25, "Co": 1.93, "Pt": 0.41}, "net_spin_moment_μB_per_formula_unit": 22.68}, "list_of_orders": [{"order": "parallel spins", "energy_meV_per_magnetic_atom": 0}, {"order": "spins opposed in none of the Co–Fe2 pairs at 2.55 Å and half of the Fe2–Fe2 pairs at 2.85 Å", "energy_meV_per_magnetic_atom": 48}, {"order": "spins opposed in none of the Co–Fe2 pairs at 2.55 Å and all of the Fe2–Fe2 pairs at 2.85 Å", "energy_meV_per_magnetic_atom": 79}, {"order": "spins opposed in all of the Co–Fe2 pairs at 2.55 Å and all of the Fe2–Fe2 pairs at 2.85 Å (1.2 μB on Co)", "energy_meV_per_magnetic_atom": 214}]}, "ground_state": {"method": "r²SCAN", "program": "dft", "energy_above_hull_meV_per_atom": 41}, "notes_on_the_results": {"notes": ["By their coarse meshes of k-points, the list's energies can be several meV off.", "The polarisation is averaged over about 0.1 eV, and is negative since it favours the minority spin.", "This is the lowest state found from 20 collinear starts. The list's distances and energies, per Fe or Co atom, are from rougher runs with fewer k-points, on the structure relaxed from parallel spins. With the two compared states relaxed and with the full k-points, the best other state lies 43 meV per Fe or Co atom higher. The list leaves out further states, from +98 up."]}}